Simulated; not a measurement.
{"formula": "YAu2Al3", "space_group": "C2/m", "property": "Bader charges", "method": {"name": "r²SCAN, with Bader's analysis of the density", "program": "our DFT code", "known_error": "In our tests on over 100 crystals, our DFT code's and VASP's mean charges of an element differed by 0.01 e in the median, and by about 0.3 e at most, in perchlorates, where our DFT code's match a calculation with all the electrons."}, "notes": ["Sites are numbered by element in the order of the structure's list, and are given only where an element's atoms differ by 0.05 e or more.", "A Bader charge is not an oxidation state: in a salt it's usually smaller, and in an alloy it also counts how the atoms share the space.", "Our own script averages the atoms' charges, and gives any maximum of the density on a bond between two like atoms of a non-metal or metalloid to those atoms.", "Electrons between the atoms, as in an electride, count as an atom's unless the density has a maximum there.", "The values leave out spin–orbit coupling."], "values": {"mean_charges_e": {"Y": 1.77, "Au": -3.09, "Al": 1.47}, "charges_of_unlike_sites_e": {"Au1": -3.26, "Au2": -3.31, "Au3": -2.71, "Al1": 1.18, "Al2": 1.21, "Al3": 1.73, "Al4": 1.62, "Al5": 1.49}, "mean_basin_volumes_Å3": {"Y": 16.3, "Au": 34.2, "Al": 9.6}}, "structure": {"cell": {"a": 16.737, "b": 4.176, "c": 10.121, "beta": 105.92}, "sites": [["Y", "2a", 0, 0, 0], ["Y", "4i", 0.156, 0, 0.7051], ["Au", "4i", 0.1991, 0, 0.1201], ["Au", "4i", 0.3553, 0, 0.5392], ["Au", "4i", 0.4749, 0, 0.218], ["Al", "2d", 0, 0.5, 0.5], ["Al", "4i", 0.0428, 0, 0.3583], ["Al", "4i", 0.2132, 0, 0.3798], ["Al", "4i", 0.3331, 0, 0.0416], ["Al", "4i", 0.3722, 0, 0.802]], "relaxed_in": "r²SCAN", "starting_structure": "a calculated one from the Alexandria database"}, "ground_state": {"method": "r²SCAN", "program": "our DFT code", "energy_above_hull_meV_per_atom": 22, "magnetic_order": "none"}, "run_times": {"this_property": ["Our DFT code, r²SCAN single point with Bader charges (18 atoms, 288 k-points): 34 s on 16 vCPUs (AMD EPYC)."]}}